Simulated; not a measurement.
{"formula": "RbErS2", "space_group": "R-3m", "property": "Seebeck coefficient against doping and temperature", "of": {"carriers": "holes"}, "method": {"name": "Boltzmann equation at a constant relaxation time, on HSE06's bands without spin–orbit coupling, as our own script fitted them to its levels and r²SCAN's", "program": "Our DFT code and BoltzTraP2 26.3.1", "known_error": "In our only tests with gaps over 1 eV in r²SCAN, on three oxides and TiCoSb, whose gaps reach 2.2 eV, it fell short of all 14 measured coefficients, typically by a third. Those tests were with spin–orbit coupling."}, "notes": ["BoltzTraP2 interpolated the bands from 285 k-points that symmetry leaves distinct, and misses further points near the edges by about 1 meV.", "Each mass is that of one parabolic band with as many holes and the same conductivity or Seebeck coefficient.", "While one sign of carrier conducts, the coefficient depends on how the relaxation time changes with energy, and not on its length. The second set of values has scattering in proportion to the density of states, which in doped crystals missed measurements by more, nearly always falling short, and sometimes had the wrong sign.", "Doping only moves the Fermi level in the static crystal's bands, which is crude at 10²¹ per cm³. Phonon drag and polarons are left out, and whether the crystal can be so doped or so heated isn't calculated.", "The remaining notes are on the crystal's structure and ground state.", "Er is calculated as trivalent, with its 4f electrons held in the core, so their moment and levels are left out. Its PAW file is pslibrary's, regenerated with an added f projector that was set by agreement with VASP.", "The gap in r²SCAN+rVV10 is usually too narrow, but the 4f levels that are left out, above all Pr's and Tb's, can really lie inside a wide gap, and make the real one narrower still."], "caution": "Some of these results are doubtful; see the notes after them.", "structure": {"cell": {"a": 3.998, "c": 22.811}, "sites": [["Rb", "3a", 0, 0, 0], ["Er", "3b", 0, 0, 0.5], ["S", "6c", 0, 0, 0.2307]], "relaxed_in": "r²SCAN+rVV10", "starting_structure": "a measured one from the Crystallography Open Database"}, "values": {"net_doping_per_cm3": [1e+18, 1e+19, 1e+20, 1e+21], "seebeck_coefficient_microvolt_per_K": {"300 K": [564, 367, 182, 41], "600 K": [652, 454, 260, 93], "900 K": [710, 512, 316, 144]}, "seebeck_coefficient_with_scattering_by_density_of_states_microvolt_per_K": {"300 K": [501, 306, 130, 20], "600 K": [597, 399, 208, 40], "900 K": [648, 450, 254, 73]}, "seebeck_coefficient_by_axis_microvolt_per_K": {"a": {"300 K": [566, 369, 184, 40], "600 K": [653, 455, 260, 88], "900 K": [707, 509, 313, 138]}, "c": {"300 K": [525, 328, 136, 73], "600 K": [635, 438, 251, 204], "900 K": [762, 564, 376, 237]}}, "conductivity_over_relaxation_time_1e18_per_ohm_m_s": {"300 K": [0.035, 0.35, 3.4, 26], "600 K": [0.03, 0.3, 3.0, 23], "900 K": [0.025, 0.25, 2.5, 20]}, "conductivity_over_relaxation_time_by_axis_1e18_per_ohm_m_s": {"a": {"300 K": [0.049, 0.49, 4.8, 39], "600 K": [0.043, 0.43, 4.2, 33], "900 K": [0.036, 0.36, 3.5, 29]}, "c": {"300 K": [0.0066, 0.065, 0.55, 1.6], "600 K": [0.0042, 0.041, 0.38, 2.9], "900 K": [0.0038, 0.038, 0.37, 3.8]}}, "fermi_level_below_the_valence_band_top_eV": {"300 K": [-0.1, -0.04, 0.03, 0.19], "600 K": [-0.27, -0.15, -0.02, 0.17], "900 K": [-0.46, -0.28, -0.09, 0.13]}, "conductivity_mass_in_electron_masses": {"300 K": [0.8, 0.81, 0.83, 1.1], "600 K": [0.93, 0.93, 0.95, 1.2], "900 K": [1.1, 1.1, 1.1, 1.4]}, "seebeck_mass_in_electron_masses": {"300 K": [1.7, 1.7, 1.8, 1.4], "600 K": [1.7, 1.7, 1.7, 1.6], "900 K": [1.8, 1.8, 1.8, 1.9]}, "highest_power_factor_over_relaxation_time_1e10_W_per_m_K2_s": {"300 K": 12, "600 K": 25, "900 K": 43}, "doping_at_that_power_factor_per_cm3": {"300 K": 2e+20, "600 K": 3e+20, "900 K": 1e+21}, "seebeck_coefficient_at_that_power_factor_microvolt_per_K": {"300 K": 142, "600 K": 163, "900 K": 144}, "gap_of_these_bands_eV": 3.22}, "ground_state": {"method": "r²SCAN+rVV10", "program": "our DFT code", "energy_above_hull_meV_per_atom": 0, "magnetic_order_without_4f_moments": "none"}, "notes_on_the_results": {"notes": ["The bands are r²SCAN's, corrected by a fit to HSE06's own levels at 58 k-points. Near the edges the fit misses a point that is left out of it by about 1 meV, on average.", "The bands have a gap of 3.22 eV, against a gap of 2.67 eV in r²SCAN. The 4f electrons of Er are held in the core. That leaves out their moments, which would scatter the carriers, and their levels, which may lie in the gap and trap them.", "Within 0.3 eV of their top, the valence bands have maxima at Γ (one valley, shared by 2 bands) and at Γ (one valley, 0.29 eV lower).", "These bands leave out spin–orbit coupling, which our DFT code can't give with the PAW files that we made to hold 4f in the core. It would change the coefficient wherever it splits or moves a band's edge, and may well split the holes', which several bands share. In VASP's r²SCAN, the bands have a gap of 2.63 eV with it, and a gap of 2.69 eV without.", "The values without an axis are for grains of all orientations side by side. It can conduct under 5% as well along c as it does at best, so the coefficient there is of little use.", "The highest power factor is sought among the dopings of 10¹⁷ to 10²¹ per cm³ that give the coefficient the carriers' own sign, and leave the Fermi level within 0.5 eV of the gap. At 900 K it is still rising at one of those limits."]}, "run_times": {"this_property": ["Our DFT code, r²SCAN single point, 2 runs (4 atoms): 5 s (100 k-points) and 8 s (400 k-points) on 4 vCPUs (AMD EPYC).", "Our DFT code, r²SCAN single point with band energies, 7 runs (4 atoms, 100 k-points): from 6 s (bands at 10 k-points) to 10 s (bands at 122 k-points) on 4 vCPUs (AMD EPYC), summing to 55 s.", "Gaussian-process model of a hybrid's correction to the bands, 3 runs: 1 to 2 s each on 4 vCPUs (AMD EPYC), summing to 5 s.", "Our DFT code, HSE06 single point with band energies, 2 runs (4 atoms, 50 k-points, light settings): 60 s (bands at 28 k-points) and 63 s (bands at 20 k-points) on 16 vCPUs (AMD EPYC).", "BoltzTraP2, band interpolation and Boltzmann transport (4 atoms, 4 bands, 285 irreducible k-points): 5 s on 4 vCPUs (AMD EPYC).", "BoltzTraP2, band interpolation and search for valleys (4 atoms, 4 bands, 285 irreducible k-points): 4 s on 4 vCPUs (AMD EPYC).", "Together these used 38 vCPU-minutes."]}}